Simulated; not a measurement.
{"formula": "BaSr2MgSi2O8", "space_group": "P-3m1", "property": "point defect", "of": {"defect": "Si vacancy"}, "method": {"name": "r²SCAN supercell at one k-point, searched from several starting structures in PBEsol, corrected for its size, and set against HSE06's band edges", "program": "VASP 6.6.1, with our DFT code for the band edges and the permittivity, and pydefect 0.10.1 for the correction", "known_error": "This sort of defect wasn't checked systematically, but donors' levels deeper than 0.1 eV were 0.4 eV from measured ones on average, and anion vacancies' 0.6 eV; formation energies were 0.5 eV off for Schottky and Frenkel pairs, nearly all in halides, and a like calculation of neutral oxygen vacancies was 0.8 eV off."}, "notes": ["Charges from +2 to −4 were calculated, in a supercell of 84 atoms whose images lie 9.5 Å apart. There, at one mean-value k-point, away from Γ, VASP relaxed 48 defect structures with PBEsol, and then, with r²SCAN, the best at each charge that the defect held. A relaxation stops, often at its first step in the second functional, once it is predicted to gain under 4 meV more in the first or 8 meV in the second, and that gain is counted. One that runs out of steps may have up to 50 meV left. The size correction (after Kumagai and Oba) uses a static permittivity of 9.8 to 18.4 by axis.", "Only the nearest neighbours are listed, so longer bonds may be left out.", "The remaining notes are on the crystal's structure and ground state.", "The gap in r²SCAN is typically 20 to 30% too narrow, by our tests."], "caution": "Some of these results are doubtful; see the notes after them.", "structure": {"cell": {"a": 5.495, "c": 7.02}, "sites": [["Ba", "1a", 0, 0, 0], ["Sr", "2d", "1/3", "2/3", 0.3381], ["Mg", "1b", 0, 0, 0.5], ["Si", "2d", "1/3", "2/3", 0.7706], ["O", "2d", "1/3", "2/3", 0.9988], ["O", "6i", 0.1751, 0.8249, 0.6771]], "relaxed_in": "r²SCAN", "starting_structure": "a calculated one from the Materials Project"}, "values": {"stable_charges": null, "transition_levels": null, "formation_energy_with_fermi_level_at_valence_band_top_eV": null, "formation_energy_with_fermi_level_in_mid_gap_eV": null}, "ground_state": {"method": "r²SCAN", "program": "our DFT code", "energy_above_hull_meV_per_atom": 0, "magnetic_order": "none"}, "notes_on_the_results": {"notes": ["The band edges are HSE06's, by our DFT code, 6.7 eV apart. Aligned by the mean electrostatic potential, HSE06's valence-band top lies 0.80 eV below r²SCAN's, and its conduction-band bottom 0.13 eV above r²SCAN's, whose gap is 5.74 eV with the supercell's settings. Unless it is said below, a deep level stays put while those edges move, so its depth changes by that edge's shift.", "The defect's levels aren't settled, since at a charge of 0 and −3 a run didn't finish or didn't settle.", "The study goes on without counting those runs of the defect, so none of the numbers below is settled. As the Fermi level rises through the gap, the defect's charge goes from +2 to +1, then 0, then −1, then −2, then −3, then −4. (+2/+1) lies 1.74 eV above the valence-band top and 4.92 eV below the conduction-band bottom. (+1/0) lies 1.83 eV above the valence-band top and 4.84 eV below the conduction-band bottom. (0/−1) lies 2.62 eV above the valence-band top and 4.05 eV below the conduction-band bottom. (−1/−2) lies 2.93 eV above the valence-band top and 3.73 eV below the conduction-band bottom. (−2/−3) lies 2.96 eV above the valence-band top and 3.71 eV below the conduction-band bottom. (−3/−4) lies 3.47 eV above the valence-band top and 3.19 eV below the conduction-band bottom.", "At a charge of −4, its 4 nearest O (at first 1.60 to 1.64 Å away) move about 0.3 Å outwards. At a charge of −3, with one unpaired electron and 84% of the atoms' spin on one O, its 4 nearest O (at first 1.60 to 1.64 Å away) move about 0.3 Å outwards. At a charge of −2, one O atom nearby moves 1.6 Å, and then has 1 O at 1.49 Å. At a charge of −1, with one unpaired electron and 85% of the atoms' spin on two O, one O atom nearby moves 1.3 Å, and then has 1 O at 1.35 Å. At a charge of 0, one O atom nearby moves 1.6 Å, into the empty site, and then has 2 O at 1.46 Å.", "Formation energy, not settled: 3.44 eV with the Fermi level in mid-gap (1.36 eV at the valence-band top and −9.75 eV at the conduction-band bottom), under the conditions of growth that favour the defect most, with a chemical potential, counted from the element at 0 K, of −8.19 eV for Si, in equilibrium with O₂ gas at 1000 K and 1 bar, solid MgO from the Materials Project, solid BaSrSiO₄ (structure by analogy) and solid Sr₂SiO₄ from the Materials Project. Under the conditions that favour it least, it costs 8.19 eV more. Where the energy is below zero, the defect would form until it had moved the Fermi level.", "At a charge of −4 the defect can capture a hole from the valence-band top, which frees 3.47 eV. Its luminescence isn't settled, since its levels aren't, so these numbers are only for information. The atoms then move, by 11.0 amu^½ Å in mass-weighted distance, and give 1.16 eV to phonons, so the emission peaks at 2.31 eV. Of that relaxation, 0.53 eV is the correction for the cell's size, mostly for the ions' polarisation beyond it. The motion and its forces are only those within the cell. By the forces that set off that motion, the phonons' mean energy is 41 meV, and so the Huang–Rhys factor is 29. That makes the band 0.51 eV wide at half its height in the cold, and 0.63 eV at 300 K. The two states' parabolas cross 1.1 eV up, which is the classical barrier to capture without light. Any error in HSE06's gap passes into these energies.", "At a charge of 0 and −3 at least one starting structure didn't settle, or rearranged the whole cell, and is left out. At a charge of −2 or above, the vacancy's holes can bond the anions around it in many ways. So further starting structures brought those anions together, or moved one towards the empty site. The most promising new structures, if any, were also relaxed in r²SCAN, and count where it finds them clearly lower. A still lower one isn't ruled out."]}, "run_times": {"this_property": ["Our DFT code, r²SCAN single point (14 atoms, 72 k-points): 6 s on 4 vCPUs (AMD EPYC).", "Our DFT code, HSE06 single point (14 atoms, 36 k-points): 16 s on 16 vCPUs (AMD EPYC).", "Our DFT code, r²SCAN single point with band energies (14 atoms, 108 k-points, bands at 4 k-points): 10 s on 4 vCPUs (AMD EPYC).", "Our DFT code, r²SCAN DFPT Γ-point phonons, permittivity and Born charges with their ground state (14 atoms, 72 k-points, further k-points of its own for the field's response): 21 s on 16 vCPUs (AMD EPYC).", "pydefect, finite-size charge corrections, 46 runs: 2 to 4 s each on 4 vCPUs, summing to 2.1 min.", "Its runs, timed or not, include those on the perfect crystal, and any on an element, but not those behind its hull of competing phases."]}}